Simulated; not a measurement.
{"formula": "Na2CdSnS4", "space_group": "C2", "property": "relaxed structure and ground state", "method": {"name": "revPBE+D3", "program": "dft", "in_general": "The crystal is relaxed with density functional theory in a plane-wave PAW code, using revPBE+D3, with spin. That is revPBE, a GGA functional, with the D3(BJ) correction for dispersion forces. DFT starts from a learned potential's guess (PET-MAD or PET-OMat) where that lies near the starting structure, and from the starting structure too where the guess goes far. A few collinear magnetic orders are tried wherever a moment survives, and the relaxation keeps the starting symmetry unless such an order lowers it. All this is at 0 K, for perfectly ordered crystals, without zero-point energy, spin–orbit coupling or a Hubbard U."}, "structure": {"cell": {"a": 8.081, "b": 7.965, "c": 6.697, "beta": 127.62}, "sites": [["Na", "2a", 0, 0, 0], ["Na", "2b", 0, 0.288, 0.5], ["Cd", "2a", 0, 0.5127, 0], ["Sn", "2b", 0, 0.8302, 0.5], ["S", "4c", 0.252, 0.519, 0.4799], ["S", "4c", 0.2221, 0.7453, 0.9394]], "relaxed_in": "revPBE+D3", "starting_structure": "a calculated one from the Materials Project", "before_relaxation": {"space_group": "C2", "cell": {"a": 9.004, "b": 10.498, "c": 6.467, "beta": 133.8}, "sites": [["Na", "2a", 0, 0, 0], ["Na", "2b", 0, 0.2537, 0.5], ["Cd", "2a", 0, 0.4873, 0], ["Sn", "2b", 0, 0.7374, 0.5], ["S", "4c", 0.2115, 0.6117, 0.4719], ["S", "4c", 0.2296, 0.8597, 0.9403]]}}, "values": {"volume_Å3_per_atom": 21.34, "density_g_per_cm3": 3.94, "formation_energy_eV_per_atom": -0.855, "band_gap_eV": 1.09, "least_direct_gap_eV": 1.7, "magnetic_order": "none"}, "notes_on_the_results": {"notes": ["Relaxed Na₂CdSnS₄: space group C2, 8 atoms in the primitive cell, 21.34 Å³ per atom, 3.94 g/cm³", "Neighbours: Na1 has 6 S (2 at 2.77, 2 at 2.81 and 2 at 2.90 Å) [NaS₆ octahedron, angles 83 to 100°]. Na2 has 6 S (2 at 2.81, 2 at 2.88 and 2 at 2.99 Å) [NaS₆ octahedron, angles 84 to 98°]. Cd has 6 S (2 at 2.55, 2 at 2.78 and 2 at 2.94 Å) [CdS₆ octahedron, uneven bonds, angles 83 to 98°]. Sn has 6 S (2 at 2.43, 2 at 2.44 and 2 at 3.26 Å). S1 has 2 Sn at 2.44 and 3.26 Å, 1 Cd at 2.55 Å and 3 Na (1 at 2.77, 1 at 2.81 and 1 at 2.88 Å). S2 has 1 Sn at 2.43 Å, 2 Cd at 2.78 and 2.94 Å and 3 Na (1 at 2.81, 1 at 2.90 and 1 at 2.99 Å). The shortest Na–Sn distance is 3.61 Å, Cd–Sn 3.62 Å, Na–Na 3.72 Å and Na–Cd 3.80 Å.", "DFT ends in this structure from a learned potential's guess, which lay near the starting structure.", "Formation energy: −0.855 eV per atom, from bcc Na (space group Im-3m), hcp Cd (space group P6_3/mmc), white Sn (space group I4_1/amd; revPBE+D3 puts this form 96 meV per atom lower than grey Sn) and orthorhombic S₈ (space group Fddd).", "Magnetism: no moments survive from a start with parallel spins.", "Band gap (revPBE+D3): 1.09 eV, indirect, from the zone-boundary point k = (0, 1, 0) to the zone-boundary point k = (0, 0, 0.5). The least direct gap is 1.70 eV, at Γ. Here k is in the reciprocal axes of the conventional cell."]}, "run_times": {"this_calculation": ["revPBE+D3 single point, 2 runs (8 atoms): 7 s (48 k-points, spin-polarised) and 9 s (245 k-points) on 4 vCPUs (AMD EPYC).", "revPBE+D3 relaxation, 2 runs (8 atoms): 10 s (60 k-points, 2 steps) and 16 s (48 k-points, 12 steps) on 4 vCPUs (AMD EPYC).", "revPBE+D3 single point with band energies, 2 runs (8 atoms, 60 k-points): 5 s (bands at 15 k-points) and 10 s (bands at 106 k-points) on 4 vCPUs (AMD EPYC).", "s-dftd3, D3 dispersion energies at several volumes (8 atoms): 1 s on 4 vCPUs (AMD EPYC).", "Together these used 3.9 vCPU-minutes."]}}